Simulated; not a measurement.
{"formula": "(H5O2)(BF4)", "space_group": "P2_1/c", "property": "band gap under pressure", "method": {"name": "r²SCAN+rVV10, from cells of slightly less and more volume with the shape and atoms relaxed, at 0 K", "program": "dft", "known_error": "In our tests of r²SCAN on nine mostly stiff crystals without moments, the gap's dE/d ln V was on average 1.0 eV from the measured one and its dE/dP 7 meV per GPa, though a soft crystal's error per GPa can be many times that."}, "notes": ["Its molecules, chains or layers are only weakly bound to one another, so the modulus, and any slope per GPa, is rough.", "The remaining notes are on the crystal's structure and ground state.", "In a crystal of molecules, the gap in r²SCAN+rVV10 was typically 35 to 45% narrower than by G₀W₀ in our tests."], "structure": {"cell": {"a": 6.48, "b": 9.4, "c": 6.905, "beta": 95.41}, "sites": [["H", "4e", 0.0918, 0.2492, 0.4534], ["H", "4e", 0.1905, 0.0825, 0.0778], ["H", "4e", 0.2094, 0.5394, 0.7663], ["H", "4e", 0.2837, 0.5893, 0.5664], ["H", "4e", 0.3347, 0.241, -0.0075], ["B", "4e", 0.2999, 0.6127, 0.151], ["O", "4e", 0.1776, 0.5343, 0.6241], ["O", "4e", 0.2047, 0.2138, 0.0425], ["F", "4e", 0.1114, 0.6674, 0.2028], ["F", "4e", 0.2616, 0.5157, 0.9972], ["F", "4e", 0.4055, 0.5457, 0.3094], ["F", "4e", 0.4193, 0.7271, 0.0882]], "relaxed_in": "r²SCAN+rVV10", "starting_structure": "a measured one from the Crystallography Open Database"}, "values": {"gap_slope_with_pressure_meV_per_GPa": 49.3, "gap_slope_with_log_volume_eV": -1.01, "least_direct_gap_slope_with_log_volume_eV": -1.19, "hydrostatic_bulk_modulus_GPa": 20.4}, "ground_state": {"method": "r²SCAN+rVV10", "program": "dft", "energy_above_hull_meV_per_atom": 0, "band_gap_eV": 7.72, "magnetic_order": "none"}, "notes_on_the_results": {"notes": ["With 2% less and more volume (steps of 0.02 in ln V), and the shape and atoms relaxed, the pressure changes by +0.44 and −0.38 GPa, which is a bulk modulus of 20.4 GPa. Each 1% of volume changes a by 0.33%, b by 0.42% and c by 0.24%, and the angles too.", "The r²SCAN+rVV10 gap changes by +21 meV when squeezed and by −19 meV when stretched, so dE/d ln V is −1.01 eV and dE/dP is 49.3 meV per GPa.", "The least direct gap changes by +25 meV when squeezed and by −23 meV when stretched, so its dE/d ln V is −1.19 eV and its dE/dP is 58.3 meV per GPa.", "The remaining notes are on the crystal's structure and ground state.", "Its volume ends 7% smaller than in the measured structure from which it began. The calculation leaves out thermal and zero-point expansion."]}, "run_times": {"this_property": ["r²SCAN+rVV10 relaxation in a fixed cell, 9 runs (48 atoms, 96 k-points): from 13 s (2 steps) to 79 s (6 steps) on 16 vCPUs, summing to 6.7 min.", "r²SCAN+rVV10 single point with band energies, 3 runs (48 atoms, 24 k-points): from 16 s (bands at 36 k-points) to 20 s (bands at 34 k-points) on 16 vCPUs (Intel Xeon), summing to 53 s.", "Together these used 2.0 vCPU-hours."]}}